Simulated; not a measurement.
{"formula": "RbBiTeSe", "space_group": "R3m", "property": "refractive index and optical absorption", "method": {"name": "r²SCAN+rVV10 by independent particles, moved to HSE06's gap, without excitons, local fields, phonons or spin–orbit coupling", "program": "dft", "known_error": "In our test on PbTe, whose gap spin–orbit coupling nearly closes, this method falsely made it a solar cell of 28% efficiency."}, "notes": ["If p, d or f levels of Bi and Te form a band edge, spin–orbit coupling mixes them, which can shrink the spread between polarisations.", "The onsets share the error of HSE06's gap. In our tests on 56 compounds of Tl, Pb or Bi, HSE06 without spin–orbit coupling missed the measured gap by 0.5 eV on average, and was usually too wide.", "Coordinates of k are in the reciprocal axes of the conventional cell.", "The remaining notes are on the crystal's structure and ground state.", "Without spin–orbit coupling, the gap in r²SCAN+rVV10 of a compound of Pb, Bi or Po can be far wider than the real one, as it is in PbTe and Bi₂Te₃.", "With spin–orbit coupling a gap in r²SCAN+rVV10 is usually too narrow, so it needn't be nearer the real one than the gap without."], "caution": "Some of these results are doubtful; see the notes after them.", "structure": {"cell": {"a": 4.39, "c": 25.114}, "sites": [["Rb", "3a", 0, 0, 0], ["Bi", "3a", 0, 0, 0.157], ["Te", "3a", 0, 0, 0.5628], ["Se", "3a", 0, 0, 0.7597]], "relaxed_in": "r²SCAN+rVV10", "starting_structure": "a calculated one from the Alexandria database"}, "values": {"refractive_index_at_long_wavelengths": 3.14, "electronic_permittivity": 9.86, "refractive_index_at_589_nm": 4.13, "refractive_index_at_589_nm_by_polarisation": {"across c": 4.43, "along c": 3.45}, "birefringence_at_long_wavelengths": 0.341, "birefringence_at_589_nm": 0.981, "abbe_number": null, "onset_of_direct_absorption_at_1_per_μm_eV": 1.99, "onset_above_band_gap_eV": 0.31, "onset_of_direct_absorption_at_10_per_μm_eV": 2.26, "direct_absorption_at_589_nm_per_μm": 4.4, "efficiency_of_an_ideal_solar_cell_0.5_μm_thick_by_direct_absorption_percent": 18.5}, "ground_state": {"method": "r²SCAN+rVV10", "program": "dft", "energy_above_hull_meV_per_atom": 23, "magnetic_order": "none"}, "notes_on_the_results": {"notes": ["Spin–orbit coupling takes much of HSE06's least direct gap, so this spectrum, which lacks it, may be far from the real one.", "Every transition is moved up by 0.25 eV, which makes the least direct gap 1.98 eV, as in HSE06. The band gap in HSE06 is 1.69 eV, and without phonons nothing is absorbed between the two.", "The transition across r²SCAN+rVV10's least direct gap, at the zone-boundary point k = (0, 0, 1.5), is allowed: its Kane energy 2|p|²/m is 8.78 eV, as a mean over polarisations (13 across c and 0.00 along c). That is summed over the 2 transitions within about 0.03 eV of the lowest.", "Some polarisation reaches 1 per μm at 1.98 eV, and at 2.15 eV all of them do, a spread of 0.16 eV. By axis, it is first reached at 1.98 eV across c and 2.15 eV along c.", "Up to 9 eV, the mean ε₂, smoothed by 0.1 eV, has 5 peaks, of which the lowest in energy and the most prominent are 21 at 3.4 eV, 17 at 4.3 eV, 2.9 at 7.3 eV and 3.4 at 8.5 eV.", "Light of 589 nm lies above the direct gap, so the index there is the real part of a complex one, which we haven't tested and which can change fast with the wavelength. The mean index rises by 0.4114 from 656 to 486 nm, for an Abbe number of 7.6, which doesn't count, since the crystal absorbs at or near those wavelengths.", "Sunlight (AM1.5G) offers 22.8 mA/cm² above the band gap of 1.69 eV, of which a film 500 nm thick on a mirror, with no reflection at its front, absorbs 14.6 by direct transitions. With only the radiative loss of a perfect absorber with that gap, a film's efficiency would be 18.5%.", "Spin–orbit coupling, which is left out, narrows the least direct gap by 0.85 eV, and may move the onsets by as much. The absorption at 589 nm could then be much stronger. A solar cell's efficiency could be far from this one."]}, "run_times": {"this_property": ["HSE06 single point with band energies (4 atoms, 108 k-points, bands at 6 k-points): 19 s on 16 vCPUs (Intel Xeon).", "r²SCAN+rVV10 single point with independent-particle optics (4 atoms, 196 k-points, 53 bands, k·p interpolation between the k-points): 29 s on 4 vCPUs (Intel Xeon).", "r²SCAN+rVV10 single point with independent-particle optics (4 atoms, 196 k-points, 1 k-point for the optics, 9 empty bands): 30 s on 4 vCPUs (Intel Xeon).", "Together these used 9.0 vCPU-minutes."]}}